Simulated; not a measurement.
{"formula": "Cu2HgO4", "space_group": "I4_1/a", "property": "point defect", "of": {"defect": "interstitial H"}, "method": {"name": "r²SCAN supercell at one k-point, searched from several starting structures in PBEsol, corrected for its size, and set against HSE06's band edges", "program": "VASP 6.6.1, with our DFT code for the band edges and the permittivity, and pydefect 0.10.1 for the correction", "known_error": "Hydrogen's levels were 0.07 eV from measured ones on average in eight semiconductors; formation energies were 0.5 eV off for Schottky and Frenkel pairs, nearly all in halides, and a like calculation of neutral oxygen vacancies was 0.8 eV off."}, "notes": ["Charges from +1 to −1 were calculated, in a supercell of 84 atoms whose images lie 10.2 Å apart. There, at one mean-value k-point, away from Γ, VASP relaxed nine defect structures with PBEsol, and then, with r²SCAN, the best at each charge that the defect held. A relaxation stops, often at its first step in the second functional, once it is predicted to gain under 4 meV more in the first or 8 meV in the second, and that gain is counted. One that runs out of steps may have up to 50 meV left. The size correction (after Kumagai and Oba) uses a static permittivity of 14.0 to 18.8 by axis, from our DFT code's perturbation theory with r²SCAN. That functional gives this crystal a direct gap of only 0.51 eV, so the permittivity is a rough one, from a coarse k-mesh that avoids the points of high symmetry.", "Only its likeliest places were calculated, so a lower one may have been missed. Only the nearest neighbours are listed, so longer bonds may be left out."], "caution": "Some of these results are doubtful; see the notes after them.", "structure": {"origin_choice": 2, "cell": {"a": 5.762, "c": 9.348}, "sites": [["Cu", "8c", 0, 0, 0], ["Hg", "4b", 0, 0.25, 0.625], ["O", "16f", 0.1367, 0.0211, 0.824]], "relaxed_in": "r²SCAN", "starting_structure": "a calculated one, made by putting other elements into a structure from the Materials Project or the Crystallography Open Database and relaxing it with the learned potential PET-OMat"}, "values": {"host_band_gap_eV": 1.61, "stable_charges": [1, 0], "further_charges_may_be_stable": true, "transition_levels": [{"charges": "+1/0", "above_valence_band_eV": null, "below_conduction_band_eV": null}], "formation_energy_with_fermi_level_at_valence_band_top_eV": {"+1": -0.26, "0": null}, "formation_energy_with_fermi_level_in_mid_gap_eV": 0.54, "growth_for_these_energies": {"chemical_potentials_from_elements_at_0_K_eV": {"H": -1.55}, "in_equilibrium_with": ["solid Cu₃O₄ (structure by analogy)", "solid HgO from the Materials Project", "solid H₂O from the Materials Project"]}}, "ground_state": {"method": "r²SCAN", "program": "our DFT code", "energy_above_hull_meV_per_atom": 0, "magnetic_order": "none"}, "notes_on_the_results": {"notes": ["Aligned by the mean electrostatic potential, HSE06's valence-band top lies 0.87 eV below r²SCAN's, and its conduction-band bottom 0.34 eV above r²SCAN's, whose gap is 0.39 eV with the supercell's settings. These values leave out spin–orbit coupling, which narrows the ground state's gap by 0.02 eV. Unless it is said below, a deep level stays put while those edges move, so its depth changes by that edge's shift.", "The level (+1/0) isn't settled: at a charge of 0, no state was found that holds its electron, but with a calculated band mass of 3.9 free-electron masses that would be bound too tightly for a hydrogen-like model. It isn't known whether the defect can turn negative.", "At a charge of +1, it has 1 O at 0.99 Å.", "By these energies the crystal can't form from O₂ at 1000 K and 1 bar (−1.10 eV for O), so the growth that needs the least of that gas is taken, whether or not it is the best. From H₂ gas at 1000 K and 1 bar, whatever else that would form, H⁺ costs −1.11 eV with the Fermi level at the valence-band top.", "These further numbers aren't settled. With a calculated band mass of 3.9 free-electron masses, a hydrogen-like model would bind the electron at a charge of 0 by roughly 0.22 eV, though it doesn't hold for so tight an orbit.", "These numbers aren't settled, and are only for information. With the Fermi level at the valence-band top, the formation energy came out at 1.18 eV or less at a charge of 0. A bound isn't a run's energy, but that of the next charge with a weakly bound carrier added.", "Steam and hydrogen's other gaseous compounds are counted only as solids at 0 K, so in a crystal that hydrogen reduces easily the true formation energy is higher. With the Fermi level less than 0.26 eV above the valence-band top its energy is below zero, so it would form until it had pushed the Fermi level back.", "The remaining notes are on the crystal's structure and ground state.", "Learned potentials relaxed some other structures of this formula and put them higher, and DFT didn't calculate them, so one may still be lower.", "In r²SCAN, a gap as narrow as this crystal's is often half the real one, or less."]}, "run_times": {"this_property": ["Our DFT code, r²SCAN single point (14 atoms, 4×4×4 k-mesh): 6 s on 4 vCPUs (Intel Xeon).", "Our DFT code, HSE06 single point with band energies (14 atoms, 5×5×5 k-mesh, bands at 1 k-point): 1.8 min on 16 vCPUs (Intel Xeon).", "Our DFT code, r²SCAN single point with band energies (14 atoms, 5×5×5 k-mesh, bands at 4 k-points): 6 s on 4 vCPUs (Intel Xeon).", "Our DFT code, r²SCAN DFPT permittivity and Born charges with their ground state (14 atoms, 4×4×4 k-mesh): 4.7 min on 16 vCPUs (Intel Xeon).", "Our DFT code, r²SCAN DFPT Γ-point phonons with their ground state (14 atoms, 4×4×4 k-mesh): 16 min on 16 vCPUs (Intel Xeon).", "pydefect, finite-size charge corrections, 11 runs: 2 to 3 s each on 4 vCPUs, summing to 24 s.", "Its runs, timed or not, include those on the perfect crystal, and any on an element, but not those behind its hull of competing phases."]}}